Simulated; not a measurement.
{"material": "amorphous Si₉₄La₆ oxynitride with 83% N", "family": "silicate glasses and oxynitrides", "design": {"base": "Si", "second": "La", "second_percent": 6, "third": null, "third_percent": 0, "fourth": null, "fourth_percent": 0, "nitrogen": 83}, "nominal_atomic_percent": {"La": 2.51, "N": 48.3, "O": 9.89, "Si": 39.29}, "method": "One cell of this glass, which learned potentials quenched from the melt and DFT then relaxed. One cell's values scatter about the glass's. Springs kept the hot anions from pairing. So fast a quench leaves more disorder than a real glass has, and the composition may really crystallise or unmix. VASP then calculated the cells in r²SCAN+rVV10 at one k-point, without spin. A cell counts as relaxed if no force is over 0.15 eV/Å. A learned potential proposes how the ions follow a strain or a field, and directions in which it slides are pinned. That can leave one cell's modulus a fifth too high. The moduli are Voigt's averages, an upper bound. Neighbours are counted within 1.32 times the cation's usual distance to its three nearest anions, and their means are over the cations. The mean bond length averages each kind of bond's median. The formation energy is from the elements' crystals and molecules, whose runs had their own cutoff and k-meshes, with no correction. The electrons' responses are plain r²SCAN's. The spectrum is of independent electrons on a finer mesh, with the empty bands raised by HSE06's shift. Tauc's line is fitted where α is 30,000 to 200,000 per cm, and no gap is given where it ends well below the cells' lowest transitions. The index is at 633 nm, from ε∞ in a finite field, with that spectrum's dispersion.", "check_against_measurements": {"summary": "Against measurements on dense films and bulk glasses of oxides and oxynitrides, this method's mean error, and its root-mean-square error in a change, were: density 1% low and 5% (45 cases); Young's modulus 18% low and 21% (29 cases); index 1% high and 3% (34 cases); dielectric constant κ 3% low and 37% (76 cases); Tauc gap 13% low and 23% (31 cases, and 1 with no value). Over amorphous materials of all sorts, they were 1% high and 2% for 50 bond lengths, and 1% high and 13% for 53 coordination numbers. No formation energy or thermal conductivity was compared.", "properties": {"density": {"bar": "met", "least_change_taken_as_resolved": "12%"}, "Young's modulus": {"bar": "missed, with an error in a change of 21% (23% among films), against a bar of 11% and 64% for predicting no change", "least_change_taken_as_resolved": "26%"}, "refractive index": {"bar": "missed, with an error in a change of 4.1% among films, against a bar of 3.5% and 19% for predicting no change", "least_change_taken_as_resolved": "7%"}, "dielectric constant κ": {"bar": "missed, with an error in a change of 37% (45% among films), against a bar of 15% and 90% for predicting no change", "least_change_taken_as_resolved": "45%"}, "Tauc gap": {"bar": "missed, with an error in a change of 23%, against a bar of 9% and 39% for predicting no change", "least_change_taken_as_resolved": "26%"}, "mean bond length": {"bar": "missed, with an error in a change of 2.7% among films, against a bar of 2% and 22% for predicting no change", "least_change_taken_as_resolved": "4%"}, "mean coordination number": {"bar": "missed, with an error in a change of 13% (15% among films), against a bar of 10% and 69% for predicting no change", "least_change_taken_as_resolved": "17%"}}}, "atoms_in_the_cell": {"La": 3, "N": 47, "O": 10, "Si": 38}, "density_g_per_cm3": 3.355, "youngs_modulus_gpa": 223.006, "mean_coordination": 4.293, "mean_bond_length_angstrom": 1.848, "formation_energy_ev_per_atom": -1.442, "static_dielectric_constant": 8.841, "refractive_index": 1.994, "tauc_gap_ev": 4.689, "bulk_modulus_gpa": 150.024, "shear_modulus_gpa": 89.042, "electronic_dielectric_constant": 3.872, "hse06_gap_between_levels_at_gamma_ev": 4.475, "failures": [], "structure_from_the_learned_potential": {"cubic_cell_side_angstrom": 10.452, "positions_angstrom": {"La": [[1.927, 9.866, 6.501], [7.918, 7.028, 7.58], [2.8, 7.208, 9.685]], "N": [[6.155, 8.13, 3.457], [2.017, 6.017, 7.596], [5.887, 9.34, 6.356], [9.876, 6.312, 6.116], [7.97, 0.466, 7.702], [5.626, 2.084, 1.889], [3.227, 1.084, 5.811], [0.484, 0.459, 3.299], [8.189, 5.86, 3.295], [4.013, 1.681, 0.181], [3.249, 1.028, 2.872], [8.794, 8.699, 9.33], [7.603, 3.652, 1.279], [1.719, 7.594, 5.246], [1.613, 0.695, 0.654], [5.411, 1.624, 7.622], [5.472, 6.784, 7.972], [8.181, 1.239, 2.689], [9.931, 9.034, 6.64], [1.135, 9.19, 9.185], [2.252, 5.533, 0.756], [5.685, 9.544, 8.817], [10.344, 3.984, 7.451], [5.046, 9.778, 1.23], [8.247, 2.807, 9.134], [5.62, 0.589, 4.27], [8.467, 0.704, 5.016], [8.253, 5.265, 9.345], [9.468, 6.879, 1.111], [4.181, 3.154, 4.488], [10.327, 6.68, 8.764], [9.916, 8.024, 3.703], [6.688, 6.503, 5.612], [7.055, 8.456, 0.798], [3.959, 5.671, 5.78], [4.553, 7.051, 1.106], [5.652, 3.728, 9.683], [10.363, 4.4, 10.345], [4.297, 4.193, 1.832], [3.684, 3.414, 7.332], [1.29, 3.082, 2.196], [9.948, 9.456, 1.209], [3.766, 8.95, 4.509], [9.968, 2.91, 4.4], [1.626, 3.811, 5.261], [6.845, 3.166, 3.946], [7.234, 0.802, 0.03]], "O": [[1.995, 3.103, 9.907], [1.784, 8.607, 2.614], [6.161, 4.368, 7.078], [3.116, 6.394, 3.244], [0.028, 1.378, 6.593], [9.933, 0.871, 9.584], [5.942, 5.259, 3.232], [2.688, 1.027, 8.387], [3.492, 8.195, 7.246], [0.334, 5.37, 3.136]], "Si": [[0.392, 10.2, 10.381], [0.4, 5.707, 7.361], [9.523, 1.341, 3.768], [0.231, 2.997, 6.035], [5.504, 5.812, 6.55], [6.275, 9.778, 10.439], [2.81, 6.804, 6.396], [7.286, 1.871, 1.428], [3.72, 1.721, 7.258], [6.753, 6.607, 3.991], [9.51, 3.88, 8.926], [4.821, 3.117, 0.627], [10.414, 7.673, 5.358], [9.638, 5.934, 10.189], [9.161, 0.258, 6.493], [2.51, 1.585, 9.941], [5.387, 9.285, 4.634], [0.775, 3.88, 3.67], [2.712, 7.895, 3.79], [7.488, 4.371, 2.89], [4.037, 1.413, 4.381], [6.283, 0.146, 7.529], [3.312, 4.041, 5.731], [10.236, 8.431, 8.532], [7.115, 1.426, 4.101], [7.326, 3.995, 10.036], [8.729, 8.389, 0.541], [0.278, 9.246, 2.715], [8.373, 1.125, 9.241], [1.658, 1.353, 2.283], [5.211, 3.662, 3.258], [5.323, 3.339, 7.993], [5.142, 8.377, 7.63], [4.418, 0.816, 1.626], [3.612, 5.814, 1.773], [9.659, 6.517, 2.805], [1.415, 4.075, 0.651], [5.613, 8.188, 1.767]]}}, "structure_relaxed_by_dft": {"cubic_cell_side_angstrom": 10.445, "positions_angstrom": {"La": [[1.924, 9.853, 6.519], [7.912, 7.025, 7.584], [2.796, 7.204, 9.662]], "N": [[6.16, 8.123, 3.453], [2.013, 6.033, 7.581], [5.886, 9.33, 6.349], [9.861, 6.302, 6.104], [7.962, 0.465, 7.697], [5.612, 2.083, 1.898], [3.218, 1.075, 5.811], [0.484, 0.458, 3.301], [8.19, 5.853, 3.292], [4.02, 1.668, 0.173], [3.242, 1.022, 2.868], [8.788, 8.714, 9.325], [7.597, 3.643, 1.288], [1.716, 7.597, 5.235], [1.613, 0.698, 0.653], [5.402, 1.624, 7.621], [5.467, 6.773, 7.965], [8.166, 1.229, 2.69], [9.922, 9.027, 6.645], [1.143, 9.199, 9.156], [2.257, 5.53, 0.755], [5.679, 9.529, 8.81], [10.334, 3.982, 7.447], [5.038, 9.763, 1.225], [8.23, 2.806, 9.137], [5.615, 0.585, 4.267], [8.462, 0.698, 5.013], [8.247, 5.263, 9.355], [9.468, 6.882, 1.113], [4.178, 3.138, 4.489], [10.311, 6.687, 8.752], [9.905, 8.027, 3.703], [6.689, 6.499, 5.611], [7.052, 8.443, 0.796], [3.96, 5.661, 5.766], [4.55, 7.049, 1.103], [5.64, 3.732, 9.682], [10.36, 4.398, 10.342], [4.301, 4.196, 1.836], [3.677, 3.416, 7.325], [1.29, 3.081, 2.194], [9.947, 9.456, 1.202], [3.773, 8.942, 4.5], [9.956, 2.91, 4.39], [1.621, 3.806, 5.258], [6.84, 3.161, 3.953], [7.221, 0.797, 0.029]], "O": [[2.007, 3.104, 9.903], [1.789, 8.603, 2.598], [6.159, 4.363, 7.07], [3.118, 6.391, 3.243], [0.026, 1.376, 6.584], [9.927, 0.886, 9.577], [5.939, 5.255, 3.246], [2.68, 1.03, 8.379], [3.495, 8.184, 7.241], [0.339, 5.369, 3.131]], "Si": [[0.395, 10.199, 10.366], [0.398, 5.707, 7.35], [9.511, 1.339, 3.76], [0.221, 3.004, 6.028], [5.5, 5.806, 6.541], [6.27, 9.768, 10.429], [2.812, 6.798, 6.374], [7.272, 1.865, 1.427], [3.707, 1.724, 7.25], [6.752, 6.594, 3.989], [9.504, 3.867, 8.928], [4.809, 3.112, 0.634], [10.404, 7.668, 5.358], [9.638, 5.933, 10.184], [9.154, 0.253, 6.491], [2.515, 1.584, 9.935], [5.393, 9.275, 4.624], [0.776, 3.878, 3.666], [2.713, 7.893, 3.783], [7.496, 4.357, 2.902], [4.028, 1.396, 4.378], [6.273, 0.149, 7.525], [3.31, 4.035, 5.718], [10.228, 8.436, 8.521], [7.108, 1.422, 4.114], [7.313, 3.998, 10.036], [8.726, 8.394, 0.542], [0.278, 9.239, 2.711], [8.361, 1.126, 9.234], [1.656, 1.351, 2.28], [5.206, 3.649, 3.257], [5.316, 3.337, 7.987], [5.143, 8.367, 7.617], [4.411, 0.809, 1.624], [3.612, 5.811, 1.769], [9.657, 6.518, 2.803], [1.418, 4.074, 0.655], [5.614, 8.178, 1.767]]}}, "run_times": ["melt and quench on the learned potential PET-MAD-S 1.6 (with VASP's single points, to correct its pressure), 6 runs (98 to 105 atoms): 3,970 to 7,146 s each on 4 vCPUs (AMD EPYC, Intel Xeon).", "r²SCAN+rVV10 relaxation in VASP, 6 runs (98 to 105 atoms): 188 to 779 s each on 16 vCPUs (AMD EPYC, Intel Xeon).", "r²SCAN response to a field in VASP, 4 runs (98 to 103 atoms): 873 to 1,843 s each on 16 vCPUs (AMD EPYC, Intel Xeon).", "r²SCAN+rVV10 force constants in VASP, 4 runs (98 to 103 atoms): 580 to 674 s each on 16 vCPUs (AMD EPYC, Intel Xeon).", "r²SCAN+rVV10 elastic constants in VASP, 6 runs (98 to 105 atoms): 533 to 1,214 s each on 16 vCPUs (AMD EPYC, Intel Xeon).", "HSE06 levels in VASP, 4 runs (98 to 103 atoms): 143 to 181 s each on 16 vCPUs (AMD EPYC, Intel Xeon).", "r²SCAN optical spectrum in VASP, 4 runs (98 to 103 atoms): 528 to 824 s each on 16 vCPUs (AMD EPYC, Intel Xeon)."]}